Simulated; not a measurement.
{"formula": "Ba3CoSb2O9", "space_group": "P6_3/mmc", "property": "infrared spectrum", "method": {"name": "r²SCAN+U (U = 2.3 eV on Co), from the harmonic vibrations at Γ and the Born charges, with those charges from Berry phases, and with the electronic permittivity in HSE06", "program": "dft", "known_error": "In our tests of r²SCAN on 200 measured infrared and Raman lines of 41 crystals, half of the frequencies were within 1.6% and nine in ten within 7%, soft ones worst, but no intensity was compared with a measurement; none of those tests was on a magnet."}, "notes": ["By symmetry, the optical modes are 5A1g + 6E1g + 8E2g, seen in Raman spectra alone; 6A2u + 8E1u, seen in infrared spectra alone; and A1u + 2A2g + 6B1g + 2B1u + B2g + 6B2u + 7E2u, seen in neither.", "Only a few kinds of bond are examined in naming a mode's motion, so it may also stretch others.", "The magnetic order has less symmetry than the atoms, and the modes are averaged over its domains, so any splitting that it causes is left out.", "The lines are at their harmonic, transverse frequencies. Stability away from Γ wasn't calculated. Intensities are areas, averaged over directions and for a mole of the formula as it's written. A relative one has the largest as 100, and is null where symmetry forbids the line. Brackets give the direction of the field that is absorbed. Only the main shares of the kinetic energy are given.", "The values leave out spin–orbit coupling.", "The remaining notes are on the crystal's structure and ground state.", "In our tests on oxides, the gap in r²SCAN with a U missed measured ones by 0.5 eV on average, and was about as often too wide as too narrow.", "r²SCAN+U can choose the wrong magnetic order, or give one to a crystal that really has none."], "caution": "Some of these results are doubtful; see the notes after them.", "structure": {"cell": {"a": 5.868, "c": 14.514}, "sites": [["Ba", "2b", 0, 0, 0.25], ["Ba", "4f", "1/3", "2/3", 0.0877], ["Co", "2a", 0, 0, 0], ["Sb", "4f", "1/3", "2/3", 0.6518], ["O", "6h", 0.5186, 0.0372, 0.25], ["O", "12k", 0.1696, 0.3392, 0.5844]], "relaxed_in": "r²SCAN+U (U = 2.3 eV on Co)", "starting_structure": "a measured one from the Crystallography Open Database"}, "values": {"infrared_active_lines": 14, "strongest_line_cm-1": 656, "its_intensity_km_per_mol": 2230, "total_intensity_km_per_mol": 9758, "highest_polar_longitudinal_frequency_cm-1": 736, "lines": [{"frequency_cm-1": 40, "symmetry": "E1g", "relative_intensity": null, "raman_active": true, "kinetic_energy": "O 61%, Sb 22%, Ba 17%"}, {"frequency_cm-1": 47, "symmetry": "A2g", "relative_intensity": null, "raman_active": false, "kinetic_energy": "O 100%"}, {"frequency_cm-1": 49, "symmetry": "E2g", "relative_intensity": null, "raman_active": true, "kinetic_energy": "Ba 53%, Sb 27%, O 20%"}, {"frequency_cm-1": 53, "symmetry": "E2u", "relative_intensity": null, "raman_active": false, "kinetic_energy": "Ba 49%, Sb 21%, O 20%"}, {"frequency_cm-1": 81, "symmetry": "B1g", "relative_intensity": null, "raman_active": false, "kinetic_energy": "Ba 95%"}, {"frequency_cm-1": 90, "symmetry": "A1g", "relative_intensity": null, "raman_active": true, "kinetic_energy": "Ba 98%"}, {"frequency_cm-1": 91, "symmetry": "A2u (∥ c)", "relative_intensity": 0, "raman_active": false, "kinetic_energy": "Ba 93%"}, {"frequency_cm-1": 96, "symmetry": "A2u (∥ c)", "relative_intensity": 18, "raman_active": false, "kinetic_energy": "Ba 53%, Sb 26%, O 19%"}, {"frequency_cm-1": 96, "symmetry": "B1g", "relative_intensity": null, "raman_active": false, "kinetic_energy": "Ba 95%"}, {"frequency_cm-1": 98, "symmetry": "B2u", "relative_intensity": null, "raman_active": false, "kinetic_energy": "Ba 97%"}, {"frequency_cm-1": 102, "symmetry": "E1g", "relative_intensity": null, "raman_active": true, "kinetic_energy": "Ba 80%, O 20%"}, {"frequency_cm-1": 104, "symmetry": "E1u (⊥ c)", "relative_intensity": 6, "raman_active": false, "kinetic_energy": "Ba 95%"}, {"frequency_cm-1": 107, "symmetry": "E2g", "relative_intensity": null, "raman_active": true, "kinetic_energy": "Ba 98%"}, {"frequency_cm-1": 112, "symmetry": "E2u", "relative_intensity": null, "raman_active": false, "kinetic_energy": "Ba 50%, O 29%, Sb 17%"}, {"frequency_cm-1": 113, "symmetry": "B2g", "relative_intensity": null, "raman_active": false, "kinetic_energy": "O 100%"}, {"frequency_cm-1": 116, "symmetry": "E2g", "relative_intensity": null, "raman_active": true, "kinetic_energy": "O 49%, Ba 40%"}, {"frequency_cm-1": 119, "symmetry": "E1u (⊥ c)", "relative_intensity": 36, "raman_active": false, "kinetic_energy": "Ba 54%, O 20%, Sb 19%"}, {"frequency_cm-1": 128, "symmetry": "B1u", "relative_intensity": null, "raman_active": false, "kinetic_energy": "O 100%"}, {"frequency_cm-1": 143, "symmetry": "B1g", "relative_intensity": null, "raman_active": false, "kinetic_energy": "Sb 73%, O 20%"}, {"frequency_cm-1": 165, "symmetry": "E2g", "relative_intensity": null, "raman_active": true, "kinetic_energy": "O 69%, Sb 22%"}, {"frequency_cm-1": 173, "symmetry": "A1u", "relative_intensity": null, "raman_active": false, "kinetic_energy": "O 100%"}, {"frequency_cm-1": 181, "symmetry": "B2u", "relative_intensity": null, "raman_active": false, "kinetic_energy": "Co 77%"}, {"frequency_cm-1": 188, "symmetry": "E1u (⊥ c)", "relative_intensity": 6, "raman_active": false, "kinetic_energy": "O 95%"}, {"frequency_cm-1": 200, "symmetry": "E2u", "relative_intensity": null, "raman_active": false, "kinetic_energy": "Co 56%, O 40%"}, {"frequency_cm-1": 206, "symmetry": "E1g", "relative_intensity": null, "raman_active": true, "kinetic_energy": "Sb 67%, O 31%"}, {"frequency_cm-1": 210, "symmetry": "E1u (⊥ c)", "relative_intensity": 33, "raman_active": false, "kinetic_energy": "Co 83%"}, {"frequency_cm-1": 212, "symmetry": "A2u (∥ c)", "relative_intensity": 20, "raman_active": false, "kinetic_energy": "Co 84%"}, {"frequency_cm-1": 228, "symmetry": "A2g", "relative_intensity": null, "raman_active": false, "kinetic_energy": "O 100%"}, {"frequency_cm-1": 234, "symmetry": "E2u", "relative_intensity": null, "raman_active": false, "kinetic_energy": "Sb 50%, Co 27%, O 23%"}, {"frequency_cm-1": 235, "symmetry": "B1u", "relative_intensity": null, "raman_active": false, "kinetic_energy": "O 100%"}, {"frequency_cm-1": 267, "symmetry": "E2u", "relative_intensity": null, "raman_active": false, "kinetic_energy": "O 98%"}, {"frequency_cm-1": 275, "symmetry": "E1u (⊥ c)", "relative_intensity": 20, "raman_active": false, "kinetic_energy": "O 92%"}, {"frequency_cm-1": 281, "symmetry": "A1g", "relative_intensity": null, "raman_active": true, "kinetic_energy": "Sb 68%, O 32%"}, {"frequency_cm-1": 290, "symmetry": "A2u (∥ c)", "relative_intensity": 59, "raman_active": false, "kinetic_energy": "O 68%, Sb 31%"}, {"frequency_cm-1": 299, "symmetry": "B2u", "relative_intensity": null, "raman_active": false, "kinetic_energy": "Sb 67%, Co 19%"}, {"frequency_cm-1": 303, "symmetry": "E1g", "relative_intensity": null, "raman_active": true, "kinetic_energy": "O 99%"}, {"frequency_cm-1": 308, "symmetry": "E2g", "relative_intensity": null, "raman_active": true, "kinetic_energy": "O 95%"}, {"frequency_cm-1": 363, "symmetry": "B1g", "relative_intensity": null, "raman_active": false, "kinetic_energy": "O 94%"}, {"frequency_cm-1": 385, "symmetry": "E2g", "relative_intensity": null, "raman_active": true, "kinetic_energy": "O 78%, Sb 21%"}, {"frequency_cm-1": 386, "symmetry": "A1g", "relative_intensity": null, "raman_active": true, "kinetic_energy": "O 75%, Sb 24%"}, {"frequency_cm-1": 387, "symmetry": "E1u (⊥ c)", "relative_intensity": 58, "raman_active": false, "kinetic_energy": "O 76%, Sb 22%"}, {"frequency_cm-1": 400, "symmetry": "B2u", "relative_intensity": null, "raman_active": false, "kinetic_energy": "O 83%"}, {"frequency_cm-1": 414, "symmetry": "E1g", "relative_intensity": null, "raman_active": true, "kinetic_energy": "O 99%", "motion": "stretches Sb–O"}, {"frequency_cm-1": 416, "symmetry": "E2u", "relative_intensity": null, "raman_active": false, "kinetic_energy": "O 99%", "motion": "stretches Sb–O"}, {"frequency_cm-1": 488, "symmetry": "E2g", "relative_intensity": null, "raman_active": true, "kinetic_energy": "O 96%", "motion": "stretches Sb–O"}, {"frequency_cm-1": 489, "symmetry": "E1u (⊥ c)", "relative_intensity": 16, "raman_active": false, "kinetic_energy": "O 96%", "motion": "stretches Sb–O"}, {"frequency_cm-1": 504, "symmetry": "A2u (∥ c)", "relative_intensity": 45, "raman_active": false, "kinetic_energy": "O 88%", "motion": "stretches Sb–O"}, {"frequency_cm-1": 582, "symmetry": "B1g", "relative_intensity": null, "raman_active": false, "kinetic_energy": "O 88%", "motion": "stretches Sb–O"}, {"frequency_cm-1": 612, "symmetry": "A1g", "relative_intensity": null, "raman_active": true, "kinetic_energy": "O 98%", "motion": "stretches Sb–O"}, {"frequency_cm-1": 612, "symmetry": "B2u", "relative_intensity": null, "raman_active": false, "kinetic_energy": "O 98%", "motion": "stretches Sb–O"}, {"frequency_cm-1": 621, "symmetry": "E2g", "relative_intensity": null, "raman_active": true, "kinetic_energy": "O 91%", "motion": "stretches Sb–O"}, {"frequency_cm-1": 623, "symmetry": "E1g", "relative_intensity": null, "raman_active": true, "kinetic_energy": "O 91%", "motion": "stretches Sb–O"}, {"frequency_cm-1": 656, "symmetry": "E1u (⊥ c)", "relative_intensity": 100, "raman_active": false, "kinetic_energy": "O 92%", "motion": "stretches Sb–O"}, {"frequency_cm-1": 657, "symmetry": "E2u", "relative_intensity": null, "raman_active": false, "kinetic_energy": "O 92%", "motion": "stretches Sb–O"}, {"frequency_cm-1": 703, "symmetry": "A2u (∥ c)", "relative_intensity": 18, "raman_active": false, "kinetic_energy": "O 98%", "motion": "stretches Sb–O"}, {"frequency_cm-1": 738, "symmetry": "B2u", "relative_intensity": null, "raman_active": false, "kinetic_energy": "O 92%", "motion": "stretches Sb–O"}, {"frequency_cm-1": 751, "symmetry": "B1g", "relative_intensity": null, "raman_active": false, "kinetic_energy": "O 95%", "motion": "stretches Sb–O"}, {"frequency_cm-1": 756, "symmetry": "A1g", "relative_intensity": null, "raman_active": true, "kinetic_energy": "O 94%", "motion": "stretches Sb–O"}]}, "ground_state": {"method": "r²SCAN+U", "program": "dft", "energy_above_hull_meV_per_atom": 0, "magnetic_order": "antiferromagnetic"}, "notes_on_the_results": {"notes": ["Those differ slightly, which adds to the error of any difference between the runs, and can by itself fail a check.", "The field's k-mesh was a little too coarse. So HSE06's response is corrected by half of the change that PBEsol+U shows from that mesh to a converged one, since HSE06's electronic permittivity changed by about that share in our tests. Uncorrected, the mean electronic permittivity is 3.79. In our tests HSE06's electronic permittivity was 5% below the measured one in MnO, and 7 to 25% below PBEsol+U's in four oxides.", "The Born charges, as means over directions and each element's atoms, are 2.79 for Ba, 2.67 for Co, 4.23 for Sb and −2.16 for O. A line's dipole needn't follow from the mean Born charges, since their principal values run from −2.88 to −1.77 for O."]}, "run_times": {"this_property": ["r²SCAN+U finite-difference Γ-point phonons with their ground state (60 atoms, 24 k-points, spin-polarised): 28 min on 16 vCPUs (AMD EPYC).", "r²SCAN+U single point with Berry-phase polarisation, 31 runs (60 atoms, 30 k-points, spin-polarised): 20 s to 4.0 min each on 16 vCPUs, summing to 58 min.", "HSE06 single point (60 atoms, 6 k-points, spin-polarised): 29 min on 16 vCPUs (AMD EPYC).", "HSE06 DFPT permittivity and Born charges with their ground state (60 atoms, 6 k-points, spin-polarised): 1.7 h on 32 vCPUs (AMD EPYC).", "PBEsol+U single point, 3 runs (60 atoms, spin-polarised): from 17 s (12 k-points) to 38 s (48 k-points) on 16 vCPUs (AMD EPYC), summing to 74 s.", "PBEsol+U search for the lowest filling of the orbitals (60 atoms, 4 k-points, spin-polarised, light settings): 2.7 min on 16 vCPUs (AMD EPYC).", "PBEsol+U single point with band energies, 2 runs (60 atoms, 48 k-points, spin-polarised): 76 s (bands at 14 k-points) and 98 s (bands at 40 k-points) on 16 vCPUs (AMD EPYC).", "PBEsol+U DFPT permittivity and Born charges with their ground state (60 atoms, 6 k-points, spin-polarised): 10 min on 16 vCPUs (AMD EPYC).", "PBEsol+U DFPT permittivity and Born charges with their ground state (60 atoms, 24 k-points, further k-points of its own for the field's response, spin-polarised): 12 min on 16 vCPUs (AMD EPYC).", "Together these used 93 vCPU-hours."]}}